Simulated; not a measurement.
{"formula": "Ba2NbVO6", "space_group": "I4/mmm", "property": "Bader charges", "method": {"name": "r²SCAN+U (U = 1 eV on V), with Bader's analysis of the density", "program": "our DFT code", "known_error": "In our tests on over 100 crystals, our DFT code's and VASP's mean charges of an element differed by 0.01 e in the median, and by about 0.3 e at most, in perchlorates, where our DFT code's match a calculation with all the electrons."}, "notes": ["A Bader charge is not an oxidation state: in a salt it's usually smaller, and in an alloy it also counts how the atoms share the space.", "Our own script averages the atoms' charges, and gives any maximum of the density on a bond between two like atoms of a non-metal or metalloid to those atoms.", "The remaining notes are on the crystal's structure and ground state.", "In our tests on oxides, the gap in r²SCAN with a U missed measured ones by 0.5 eV on average, and was about as often too wide as too narrow.", "r²SCAN+U can choose the wrong magnetic order, or give one to a crystal that really has none."], "caution": "The crystal's structure or ground state is in some doubt; see the notes after the results.", "structure": {"cell": {"a": 5.687, "c": 8.216}, "sites": [["Ba", "4d", 0, 0.5, 0.25], ["Nb", "2a", 0, 0, 0], ["V", "2b", 0, 0, 0.5], ["O", "4e", 0, 0, 0.2429], ["O", "8h", 0.2498, 0.2498, 0]], "relaxed_in": "r²SCAN+U (U = 1 eV on V)", "starting_structure": "a calculated one from the Materials Project"}, "values": {"mean_charges_e": {"Ba": 1.58, "Nb": 2.79, "V": 1.98, "O": -1.32}, "mean_basin_volumes_Å3": {"Ba": 20.8, "Nb": 8.9, "V": 8.0, "O": 12.4}}, "ground_state": {"method": "r²SCAN+U", "program": "our DFT code", "energy_above_hull_meV_per_atom": 0, "magnetic_order": "antiferromagnetic"}, "notes_on_the_results": {"notes": ["The remaining notes are on the crystal's structure and ground state.", "The lowest calculated mixture of competing phases rests on the fitted energy of V, with which that metal's compounds are usually off by 0.1 eV for each of its atoms, and seldom by over 0.3. Alloys and other metal-rich compounds of V are left out in r²SCAN+U, and one of them might lower the mixture."]}, "run_times": {"this_property": ["Our DFT code, r²SCAN+U single point with Bader charges (20 atoms, 192 k-points, spin-polarised): 79 s on 16 vCPUs (AMD EPYC)."]}}